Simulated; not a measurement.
{"formula": "La6Ir3Sb", "space_group": "P2_1/m", "property": "Mössbauer parameters", "of": {"nucleus": "121Sb"}, "method": {"name": "r²SCAN", "program": "dft", "known_error": "In our tests its isomer shifts missed 16 measured ones by 0.5 mm/s on average, and its quadrupole couplings missed 83 measured ones of various elements, three of them Sb's, by 10% in the median."}, "notes": ["The parameters are for atoms at rest. Velocities are for the γ ray of 37.13 keV. The coupling is eQVzz, for the ground level's tabulated quadrupole moment Q of −543 mb (Stone, IAEA, INDC(NDS)-0833, 2021).", "The isomer shift is against InSb, from the density at the nucleus by a straight line that is fitted to the measured shifts of 16 sites. In our tests that line put InSb itself at +0.47 mm/s, and not at zero. How well it ranks similar crystals hasn't been tested.", "Spin–orbit coupling is left out, which can move the gradients at and beside Ir and Sb. In our tests it moved some heavy elements' by next to nothing, and Bi's in Bi₂Se₃ by over half."], "values": {"sites": {"Sb": {"isomer_shift_mm_per_s": 1.09, "quadrupole_coupling_mm_per_s": -2.25, "Vzz_1e21_V_per_m2": 5.13, "asymmetry": 0.5, "Vzz_axis": "towards a neighbouring La"}}}, "structure": {"cell": {"a": 11.971, "b": 4.325, "c": 12.371, "beta": 107.37}, "sites": [["La", "2e", 0.0327, 0.25, 0.3961], ["La", "2e", 0.1055, 0.25, 0.9464], ["La", "2e", 0.359, 0.25, 0.5421], ["La", "2e", 0.5801, 0.25, 0.9119], ["La", "2e", 0.7182, 0.25, 0.2308], ["La", "2e", 0.7906, 0.25, 0.7386], ["Ir", "2e", 0.0414, 0.25, 0.1666], ["Ir", "2e", 0.3432, 0.25, 0.9176], ["Ir", "2e", 0.8169, 0.25, 0.5025], ["Sb", "2e", 0.4449, 0.25, 0.3085]], "relaxed_in": "r²SCAN", "starting_structure": "a calculated one from the Alexandria database"}, "ground_state": {"method": "r²SCAN", "program": "dft", "energy_above_hull_meV_per_atom": 6, "magnetic_order": "none"}, "notes_on_the_results": {"notes": ["By Löwdin's projections, Sb's valence shell holds 1.56 s and 3.88 p electrons, of which the p orbital along the axis of Vzz holds 1.27 electrons, and the two across it 1.30 each on average. These counts move charge from anions to cations, so they compare only between sites with like neighbours, and to about 0.03 electron. In our tests an imbalance of under 0.2 electron followed the gradient poorly. In a few test crystals an s electron was worth about −19 mm/s of shift, and a p electron +1."]}, "run_times": {"this_property": ["r²SCAN single point with electric field gradients, 2 runs (20 atoms): 34 s (144 k-points) and 1.9 min (336 k-points) on 16 vCPUs (Intel Xeon).", "r²SCAN single point (20 atoms, 144 k-points): 62 s on 16 vCPUs (Intel Xeon).", "Together these used 57 vCPU-minutes."]}}